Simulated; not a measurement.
{"material": "amorphous SiO₂/largely crystalline HfO₂ with an oxide layer of 75% Ba and 25% Y", "family": "dipole layers between amorphous silica and largely crystalline hafnia", "design": {"dopant": "Ba", "codopant": "Y", "share": 25}, "added_cations_1e14_per_cm2": {"Ba": 5.44, "Y": 1.81}, "method": "Learned potentials made this structure. NEP89 quenched the two films, and PET-MAD relaxed them, and then, with every mass set to 25 u, melted the middle of the stack at 5000 K, held it at 3200 K for 4.5 ps, cooled it to 1400 K in 9 ps and then to 100 K, and relaxed it. r²SCAN at 500 eV (PAW, Γ point, dipole correction) then relaxed it for up to 12 steps, towards 0.12 eV/Å. Atoms tagged 0 stayed where the potentials put them, and those tagged 2 moved as one body. The undoped stacks' and crystalline oxides' values were calculated beforehand in the DFT code, with the same PAW files. A threshold shift is the vacuum step of a blank, which is the same stack with a layer of HfO₂, less this stack's.", "check_against_measurements": "This method missed its check: for six elements, differences between mean shifts were 0.32 V off, where 0.25 was allowed and predicting no change gives 0.44. That supports a large change's direction, and not its size. The other quantities are unchecked. No measured shift was compared for Ba. Measured with Y alone, in other stacks: −0.14 V for 0.1 nm of its oxide, and −0.22 V for 0.7 nm (Zheng et al., IEEE Transactions on Electron Devices, 2022).", "limits": "There is no silicon channel, gate metal or fixed charge, and the layer was put at the interface by hand. The potentials have no explicit long-range electrostatics. PET-MAD's energies favour large dipoles more than r²SCAN's do, so it probably exaggerates differences between layers. The slab's free faces can set its gap. The melt's height is fixed by an assumed volume for each oxide, which the added thickness mostly repeats.", "note": "This is one small glass. Its step scatters from glass to glass by 0.6 to 1.2 V, depending on the layer, so only the mean of many is a prediction. A state's shares are as the DFT code divides it among the atoms, and another division would give other shares.", "zero_of_the_shifts": "The blank only adds HfO₂ to HfO₂, which should shift nothing, yet its vacuum step lies 0.26 ± 0.05 V from that of the stack with no layer, for an unknown cause. So the zero of these shifts is unsure by about that much, and those from the blank were mostly more negative than the measured ones.", "threshold_shift_of_all_cells_V": {"mean": -1.22, "standard_error": 0.086, "cells": 128, "mean_from_the_stack_with_no_layer": -0.955}, "r2SCAN": {"vacuum_step_hafnia_less_silica_eV": -0.5, "slab_gap_eV": 3.821, "highest_filled_state_shares": {"O": 0.93, "Si": 0.0, "Hf": 0.04, "Y": 0.0, "Ba": 0.02}, "lowest_empty_state_shares": {"O": 0.57, "Si": 0.07, "Hf": 0.02, "Y": 0.03, "Ba": 0.3}, "threshold_shift_V": -0.928, "largest_force_left_eV_per_angstrom": 0.095, "dopants": {"Ba": {"effective_coordination_number": 5.35, "oxygen_bond_angstrom": 2.708, "share_of_its_oxygens_on_Si": 0.39, "share_of_its_oxygens_on_Hf": 0.68}, "Y": {"effective_coordination_number": 5.04, "oxygen_bond_angstrom": 2.287, "share_of_its_oxygens_on_Si": 0.3, "share_of_its_oxygens_on_Hf": 0.7}}, "Si_O_Si_bridges": 44, "oxygens_on_one_Si": 8, "O_O_bonds": 0}, "structure_from_the_learned_potentials": {"cell_angstrom": [10.5, 10.5, 30.0], "elements": "O Si Si Si O O O Si O O O Si Si O Si O Si Si Si O Si O O Si O O O Si Si O O O O O Si O O Si O O Si O O O O Si O O Si O O O O Si O Si O O O Si Si O O Si O O O O O O O O O O O O O O O Hf O O O Hf O O O Hf O O Hf O Hf O O O O Hf O O O Hf O O Hf O O Hf Hf Hf O O O Hf O Hf O O O O O Hf Hf Hf Hf O O O Hf Hf O O Hf O O O Hf Hf Hf O Hf O O O O O O O Y Ba O Ba O Ba Ba O O Ba O Y Ba", "tags": "00111100000110111001000110100110001110100111110011010100111110001101111012212111111212121221211121122221122121122121221212122111122212221121222111111111111111111", "positions_angstrom": [[3.377, 3.662, 6.099], [4.443, 4.417, 7.082], [7.014, 6.378, 9.272], [3.736, 2.36, 11.7], [9.978, 7.656, 12.131], [2.124, 7.486, 11.918], [4.053, 10.207, 8.547], [3.452, 9.07, 7.544], [10.32, 10.194, 5.912], [0.429, 7.787, 7.195], [9.6, 4.135, 7.41], [4.911, 1.779, 14.631], [4.635, 10.242, 10.087], [0.727, 4.237, 5.455], [5.519, 4.837, 15.113], [3.808, 0.938, 10.863], [0.707, 6.926, 11.346], [1.226, 7.245, 8.544], [0.24, 4.218, 8.529], [4.473, 6.04, 15.353], [5.361, 7.169, 7.027], [0.87, 9.965, 8.367], [9.397, 2.346, 5.421], [8.382, 7.79, 11.721], [0.529, 1.175, 10.34], [4.699, 8.564, 6.64], [8.293, 1.689, 11.214], [9.644, 3.925, 5.823], [10.428, 0.563, 9.042], [4.012, 0.633, 15.42], [8.924, 10.348, 9.463], [4.219, 6.012, 6.96], [7.773, 5.666, 8.054], [6.551, 6.678, 6.035], [1.172, 4.022, 12.422], [4.68, 3.496, 11.082], [9.907, 3.687, 9.858], [0.819, 9.331, 6.867], [6.282, 4.791, 13.682], [2.749, 7.837, 8.382], [1.814, 3.294, 6.301], [8.015, 9.408, 11.772], [2.246, 2.995, 11.718], [6.384, 1.2, 14.453], [4.414, 7.071, 12.85], [3.738, 7.336, 11.453], [6.019, 4.172, 6.69], [0.948, 5.666, 8.64], [7.864, 0.168, 10.631], [6.252, 0.068, 10.23], [9.992, 1.498, 7.789], [8.01, 7.196, 10.252], [1.41, 1.772, 5.891], [4.639, 4.702, 10.01], [2.364, 9.515, 6.416], [7.235, 5.285, 6.545], [4.125, 1.927, 13.195], [3.763, 6.032, 10.442], [0.585, 7.713, 9.941], [9.175, 3.134, 11.219], [7.806, 5.17, 13.194], [4.112, 3.984, 8.607], [5.928, 7.349, 8.555], [10.37, 1.303, 6.207], [8.153, 4.28, 11.829], [8.821, 4.828, 14.371], [1.483, 3.366, 7.899], [10.317, 3.057, 12.419], [4.22, 8.809, 10.828], [7.666, 6.815, 12.811], [6.169, 5.226, 10.016], [8.346, 4.826, 5.428], [7.938, 2.809, 17.298], [3.522, 5.288, 22.761], [0.02, 0.037, 22.758], [8.598, 0.998, 20.936], [7.02, 7.815, 22.571], [4.471, 4.827, 18.46], [9.753, 0.386, 18.27], [4.068, 9.244, 20.688], [5.29, 0.225, 21.084], [0.261, 2.513, 18.754], [4.818, 1.923, 17.679], [0.022, 3.814, 24.147], [1.431, 1.359, 20.82], [8.77, 2.52, 24.518], [1.696, 6.471, 20.996], [1.771, 1.151, 23.041], [2.103, 0.836, 17.261], [5.27, 7.773, 24.526], [3.522, 3.812, 24.144], [8.828, 6.243, 21.02], [5.273, 1.15, 23.041], [3.089, 8.863, 16.914], [9.092, 3.74, 20.18], [6.691, 3.203, 19.656], [3.52, 2.561, 22.557], [1.687, 10.041, 15.653], [2.191, 4.053, 19.886], [1.775, 4.96, 24.578], [3.521, 0.034, 22.755], [8.771, 6.406, 23.058], [1.77, 2.52, 24.512], [3.363, 7.201, 19.098], [1.656, 7.618, 17.766], [8.771, 10.217, 24.575], [0.022, 5.29, 22.765], [7.2, 9.979, 20.565], [0.02, 9.07, 24.153], [1.126, 0.455, 19.0], [1.061, 8.976, 19.511], [5.271, 2.519, 24.513], [0.014, 2.565, 22.56], [7.318, 4.977, 20.465], [5.272, 4.959, 24.576], [10.311, 7.577, 20.406], [0.012, 7.817, 22.572], [8.768, 7.774, 24.533], [5.659, 8.518, 19.836], [7.02, 2.563, 22.558], [4.805, 3.32, 15.304], [8.77, 1.153, 23.043], [8.562, 1.913, 19.048], [5.273, 6.402, 23.054], [7.022, 3.812, 24.146], [10.429, 6.77, 18.581], [7.139, 0.38, 18.838], [3.346, 10.297, 19.243], [5.986, 3.479, 17.859], [3.521, 9.068, 24.15], [7.023, 5.288, 22.763], [1.772, 10.215, 24.572], [0.541, 3.223, 20.578], [5.27, 10.215, 24.573], [1.768, 7.774, 24.525], [8.773, 4.961, 24.579], [4.346, 10.454, 17.461], [3.425, 5.539, 20.26], [7.021, 9.068, 24.152], [5.334, 5.804, 20.947], [1.771, 6.403, 23.055], [7.022, 0.035, 22.758], [3.519, 7.813, 22.57], [8.712, 8.748, 20.104], [6.5, 4.971, 16.392], [0.463, 0.587, 14.52], [0.741, 5.329, 11.47], [1.72, 4.64, 13.778], [5.348, 6.986, 18.052], [2.483, 3.502, 17.198], [1.77, 6.123, 16.478], [5.31, 8.955, 14.31], [2.484, 8.848, 14.251], [9.172, 5.137, 16.995], [8.803, 2.055, 14.705], [0.462, 8.778, 16.554], [7.18, 5.901, 18.737], [1.279, 10.338, 12.226], [5.737, 9.003, 16.956], [2.585, 6.604, 14.442], [8.504, 8.966, 17.545]]}, "structure_after_r2SCAN": {"cell_angstrom": [10.5, 10.5, 30.0], "elements": "O Si Si Si O O O Si O O O Si Si O Si O Si Si Si O Si O O Si O O O Si Si O O O O O Si O O Si O O Si O O O O Si O O Si O O O O Si O Si O O O Si Si O O Si O O O O O O O O O O O O O O O Hf O O O Hf O O O Hf O O Hf O Hf O O O O Hf O O O Hf O O Hf O O Hf Hf Hf O O O Hf O Hf O O O O O Hf Hf Hf Hf O O O Hf Hf O O Hf O O O Hf Hf Hf O Hf O O O O O O O Y Ba O Ba O Ba Ba O O Ba O Y Ba", "tags": "00111100000110111001000110100110001110100111110011010100111110001101111012212111111212121221211121122221122121122121221212122111122212221121222111111111111111111", "positions_angstrom": [[3.377, 3.662, 6.099], [4.443, 4.417, 7.082], [7.027, 6.39, 9.271], [3.817, 2.37, 11.701], [10.03, 7.676, 12.12], [2.191, 7.524, 11.902], [4.053, 10.207, 8.547], [3.452, 9.07, 7.544], [10.32, 10.194, 5.912], [0.429, 7.787, 7.195], [9.6, 4.135, 7.41], [5.14, 1.813, 14.559], [4.669, 10.26, 10.074], [0.727, 4.237, 5.455], [5.732, 4.82, 15.092], [3.844, 0.967, 10.823], [0.773, 6.948, 11.356], [1.226, 7.245, 8.544], [0.24, 4.218, 8.529], [4.747, 6.071, 15.317], [5.361, 7.169, 7.027], [0.87, 9.965, 8.367], [9.397, 2.346, 5.421], [8.441, 7.81, 11.695], [0.535, 1.162, 10.345], [4.699, 8.564, 6.64], [8.344, 1.706, 11.21], [9.644, 3.925, 5.823], [10.428, 0.563, 9.042], [4.33, 0.629, 15.373], [8.927, 10.36, 9.441], [4.219, 6.012, 6.96], [7.773, 5.666, 8.054], [6.551, 6.678, 6.035], [1.253, 4.057, 12.435], [4.729, 3.523, 11.076], [9.952, 3.675, 9.852], [0.819, 9.331, 6.867], [6.47, 4.764, 13.651], [2.749, 7.837, 8.382], [1.814, 3.294, 6.301], [8.05, 9.42, 11.75], [2.325, 2.996, 11.77], [6.643, 1.327, 14.371], [4.521, 7.038, 12.787], [3.795, 7.348, 11.43], [6.019, 4.172, 6.69], [0.948, 5.666, 8.64], [7.895, 0.194, 10.628], [6.284, 0.094, 10.214], [9.992, 1.498, 7.789], [8.04, 7.214, 10.231], [1.41, 1.772, 5.891], [4.658, 4.718, 10.003], [2.364, 9.515, 6.416], [7.235, 5.285, 6.545], [4.293, 1.88, 13.147], [3.773, 6.048, 10.404], [0.61, 7.717, 9.943], [9.25, 3.136, 11.226], [7.96, 5.204, 13.167], [4.112, 3.984, 8.607], [5.928, 7.349, 8.555], [10.37, 1.303, 6.207], [8.274, 4.329, 11.792], [9.035, 4.938, 14.305], [1.483, 3.366, 7.899], [10.403, 3.076, 12.419], [4.271, 8.83, 10.815], [7.736, 6.851, 12.798], [6.188, 5.239, 10.012], [8.346, 4.826, 5.428], [8.414, 2.88, 17.304], [4.034, 5.331, 22.746], [0.532, 0.08, 22.743], [9.118, 1.038, 20.917], [7.532, 7.858, 22.556], [4.93, 4.849, 18.483], [10.252, 0.425, 18.258], [4.574, 9.288, 20.677], [5.794, 0.26, 21.069], [0.768, 2.546, 18.762], [5.295, 1.952, 17.6], [0.533, 3.857, 24.132], [1.94, 1.4, 20.812], [9.281, 2.563, 24.503], [2.194, 6.53, 20.983], [2.283, 1.193, 23.026], [2.564, 0.855, 17.257], [5.782, 7.815, 24.511], [4.034, 3.855, 24.129], [9.326, 6.282, 20.999], [5.784, 1.192, 23.026], [3.494, 8.89, 16.851], [9.587, 3.788, 20.162], [7.172, 3.238, 19.679], [4.031, 2.604, 22.542], [2.06, 10.084, 15.64], [2.66, 4.11, 19.897], [2.287, 5.003, 24.563], [4.033, 0.077, 22.74], [9.283, 6.449, 23.043], [2.282, 2.563, 24.496], [3.829, 7.229, 19.065], [2.098, 7.65, 17.754], [9.283, 10.26, 24.56], [0.534, 5.333, 22.75], [7.705, 10.038, 20.554], [0.532, 9.112, 24.138], [1.614, 0.489, 19.011], [1.546, 9.001, 19.474], [5.783, 2.562, 24.498], [0.525, 2.608, 22.545], [7.818, 5.018, 20.459], [5.783, 5.002, 24.561], [10.791, 7.619, 20.394], [0.524, 7.86, 22.557], [9.28, 7.816, 24.518], [6.153, 8.572, 19.797], [7.532, 2.606, 22.543], [4.931, 3.35, 15.198], [9.282, 1.196, 23.028], [9.075, 1.963, 19.042], [5.785, 6.444, 23.039], [7.534, 3.855, 24.131], [10.876, 6.807, 18.576], [7.65, 0.438, 18.827], [3.838, 10.32, 19.221], [6.442, 3.504, 17.897], [4.033, 9.111, 24.135], [7.535, 5.331, 22.748], [2.284, 10.258, 24.557], [1.028, 3.264, 20.584], [5.782, 10.258, 24.558], [2.28, 7.816, 24.51], [9.285, 5.004, 24.564], [4.755, 10.491, 17.41], [3.913, 5.584, 20.259], [7.533, 9.11, 24.137], [5.84, 5.874, 20.915], [2.283, 6.446, 23.04], [7.534, 0.078, 22.743], [4.031, 7.856, 22.554], [9.198, 8.79, 20.084], [6.776, 4.892, 16.326], [0.776, 0.624, 14.551], [0.822, 5.346, 11.458], [1.812, 4.701, 13.774], [5.817, 7.024, 18.077], [2.911, 3.541, 17.259], [2.132, 6.115, 16.496], [5.541, 8.894, 14.308], [2.771, 8.884, 14.201], [9.584, 5.228, 16.94], [9.04, 2.124, 14.767], [0.876, 8.768, 16.522], [7.649, 5.873, 18.68], [1.461, 10.367, 12.238], [6.148, 9.032, 16.898], [2.813, 6.614, 14.452], [8.961, 9.025, 17.524]]}, "run_times": ["melt and quench of 2 cells with the learned potential PET-MAD, 64 runs (161 atoms): 1,936 to 6,638 s each on 4 vCPUs (AMD EPYC, Intel Xeon).", "r²SCAN relaxation, 128 runs (161 atoms): 107 to 960 s each on 16 vCPUs (AMD EPYC, Intel Xeon).", "HSE06 single point, 4 runs (161 atoms): 423 to 945 s each on 16 vCPUs (AMD EPYC, Intel Xeon)."]}